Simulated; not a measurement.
{"formula": "SnNb2O6", "space_group": "C2/c", "property": "pair of antisites", "of": {"defect": "Nb and Sn on each other's sites", "charge": 0}, "method": {"name": "r²SCAN supercell, relaxed in a fixed cell", "program": "dft", "known_error": "It wasn't checked against measurement; in seven tests a larger cell changed it by up to 0.34 eV, and may change it by more where the two atoms aren't neighbours or leave their sites."}, "notes": ["Two nearby atoms of unlike elements, from among Nb and Sn, were exchanged in a supercell of 72 atoms that repeats every 10.4 Å, and all atoms were relaxed in the fixed cell.", "Only the neutral defect was calculated, though in a crystal with a gap a charged one may cost less.", "The values leave out spin–orbit coupling.", "The remaining notes are on the crystal's structure and ground state.", "The gap in r²SCAN is typically 20 to 30% too narrow, by our tests."], "values": {"energy_to_exchange_two_nearby_atoms_eV": 3.61}, "structure": {"cell": {"a": 17.168, "b": 4.892, "c": 5.586, "beta": 91.39}, "sites": [["Sn", "4e", 0, 0.2273, 0.25], ["Nb", "8f", 0.1699, 0.2407, 0.6749], ["O", "8f", 0.0729, 0.0804, 0.5929], ["O", "8f", 0.1435, 0.4602, 0.9269], ["O", "8f", 0.2191, 0.0609, 0.3508]], "relaxed_in": "r²SCAN", "starting_structure": "a measured one from the Crystallography Open Database"}, "ground_state": {"method": "r²SCAN", "program": "dft", "energy_above_hull_meV_per_atom": 0, "magnetic_order": "none"}, "notes_on_the_results": {"notes": ["The cheapest pair is Nb–Sn (3.94 Å), whose exchange takes 3.61 eV.", "The mean distance to the atoms that were nearest to each site goes from 1.89 to 2.05 Å with Sn on Nb's site and from 2.27 to 2.10 Å with Nb on Sn's site. The distances that shorten by 0.4 Å or more, to under 3.6 Å, are 1 Nb–O from 3.04 to 2.28 Å and 1 O–O from 3.75 to 3.24 Å. One O atom moves by 0.6 Å.", "The exchanged atoms' moments: Nb +0.6 μB, against +0.0 on its own site. Each is counted in a sphere whose size follows the atom's shortest bond, so part of a change can come from that. It has a moment of 2.00 μB. The crystal's gap in r²SCAN is 1.93 eV, and the swap leaves 1.0 electrons in it, about 1.1 eV above the valence band, and 1.0 electrons in it, about 1.5 eV above the valence band.", "A learned potential (PET-OMat) gave DFT its first guesses, and found no other low minimum by pushing the atoms around this pair, leaving aside any in which it goes back. Also relaxed: Nb–Sn (3.74 Å), 0.04 eV higher; Nb–Sn (3.72 Å), 0.13 eV higher."]}, "run_times": {"this_property": ["The learned potential PET-OMat, relaxations of a supercell with an antisite pair (72 atoms, 3 defect positions): 62 s on 16 vCPUs (Intel Xeon).", "r²SCAN relaxation in a fixed cell, 8 runs (72 atoms, 8 k-points): from 91 s (5 steps) to 20 min (spin-polarised, 11 steps) on 16 vCPUs, summing to 95 min.", "r²SCAN single point, 6 runs (72 atoms, spin-polarised): from 70 s (8 k-points) to 9.2 min (3×3×3 k-mesh) on 16 vCPUs, summing to 23 min.", "r²SCAN single point, 2 runs (18 atoms): 6 s (32 k-points) and 14 s (108 k-points) on 4 vCPUs (AMD EPYC).", "Together these used 32 vCPU-hours.", "Its runs, timed or not, include those on the perfect crystal."]}}